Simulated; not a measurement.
{"formula": "Ni4AlGe", "space_group": "Pmc2_1", "property": "optical response and colour of a metal", "method": {"name": "r²SCAN", "program": "dft", "known_error": "In our tests on 21 metals, its reflectance near 633 nm missed the measured one by 4 percentage points in the median, but by 19 to 28 in copper, TiN and AuAl₂, and in an earlier test by 38 in VN."}, "notes": ["The spectrum is that of independent particles, without local fields or spin–orbit coupling. The free electrons' damping isn't calculated, but taken as 0.1 eV. The transitions between bands are smeared by 0.1 eV, and their lifetimes, which would smooth peaks and dips, are left out.", "A reflectance is a flat surface's at normal incidence, and the colour is that of its mirror reflection in daylight. They and ε are means over polarisations. The film is free-standing and has that mean ε, and the sunlight is AM1.5G. The sphere is far smaller than the wavelength, and a value for a range is a mean over photon energy.", "The lowest plasmon is taken as the first energy at which ε₁ rises through zero with an ε₂ under 2, or under 5 if that zero is sharp. The strongest peak of energy loss can lie far higher. Over 8 eV ε₁ often grazes zero, so the plasmon can be many eV wide, and another zero could have counted. Its energy hasn't been tested against measurement."], "structure": {"cell": {"a": 3.76, "b": 7.288, "c": 4.96}, "sites": [["Ni", "2a", 0, 0.0312, 0], ["Ni", "2a", 0, 0.3131, 0.3928], ["Ni", "2b", 0.5, 0.1784, 0.7144], ["Ni", "2b", 0.5, 0.4797, 0.1256], ["Al", "2a", 0, 0.3589, 0.8706], ["Ge", "2b", 0.5, 0.1513, 0.2361]], "relaxed_in": "r²SCAN", "starting_structure": "a calculated one from the Materials Project"}, "values": {"unscreened_plasma_energy_of_free_electrons_eV": 2.94, "least_unscreened_plasma_energy_over_polarisations_eV": 2.4, "polarisation_of_plasmon_and_onset": "along a", "lowest_plasmon_eV": 19.12, "interband_onset_eV": null, "reflectance_percent": {"450 nm": 47, "550 nm": 55, "633 nm": 60, "650 nm": 61}, "permittivity_at_633_nm": {"ε1": -6.3, "ε2": 17}, "interband_ε2": {"0.5 eV": 104, "0.75 eV": 77, "1 eV": 47, "1.25 eV": 31, "1.5 eV": 25, "2 eV": 17, "3 eV": 9.1, "5 eV": 9.9}, "plasmonic_quality_−ε1/ε2_at_633_nm": 0.36, "colour_CIELAB": {"L*": 79, "a*": 2, "b*": 9, "C*": 9}, "sunlight_absorbed_by_an_opaque_piece_percent": 39, "daylight_through_a_10_nm_film_percent": 30, "width_of_hyperbolic_range_eV": 0.0, "absorption_of_a_small_sphere_in_water_um2_per_um3": {"400 to 700 nm": 22, "700 to 1350 nm": 4.6}, "mean_interband_ε2_from_800_to_2500_nm": 54}, "ground_state": {"method": "r²SCAN", "program": "dft", "energy_above_hull_meV_per_atom": 0, "magnetic_order": "none"}, "notes_on_the_results": {"notes": ["The free electrons' plasma energy is 2.94 eV (3.6 along a, 2.6 along b and 2.4 along c). The plasmon is given for light polarised along a, where the crystal conducts best. That polarisation's ε₁ first rises through zero at 0.49 eV, but with an ε₂ of 71 that is too damped to count as a plasmon. The lowest zero that is sharp, or has little loss, is the plasmon at 19.12 eV.", "Up to 8 eV, the mean ε₂ of the transitions between bands has a local peak of 10 at 5.4 eV. For light polarised along a, the ε₂ of the transitions between bands is already over 1 at 0.3 eV, the lowest energy that is looked at, so no onset is given. A clear window, in which it stays under 1 just above the plasmon, is looked for only where the plasmon lies under 5 eV.", "At 633 nm, depending on the polarisation, it reflects 58% along a, 65% along b and 58% along c, a contrast of 7 points.", "The absorption of a small sphere of it in water has no strong, clear peak between 0.5 and 5 eV. The sphere's plasmon needs ε₁ near −3.5 and a small ε₂.", "From 0.51 eV to 1.00 eV, ε₁ is negative for one polarisation and positive for another, and that is the widest of several such stretches. But to count as hyperbolic it has to be larger in size than ε₂ in both, and no such range is 0.05 eV wide. Within that stretch it comes nearest at 0.66 eV, where ε is −4.7 + 87i along a, −47 + 115i along b and 29 + 72i along c."]}, "run_times": {"this_property": ["r²SCAN single point with independent-particle optics (12 atoms, 420 k-points, 105-point k-mesh for the optics, 175 bands, k·p interpolation between the k-points): 2.6 min on 4 vCPUs (AMD EPYC)."]}}